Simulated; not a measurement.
{"formula": "Sc5CBi2Sb", "space_group": "P4/mmm", "property": "optical response and colour of a metal", "method": {"name": "r²SCAN", "program": "dft", "known_error": "In our tests on 21 metals, its reflectance near 633 nm missed the measured one by 4 percentage points in the median, but by 19 to 28 in copper, TiN and AuAl₂, and in an earlier test by 38 in VN."}, "notes": ["The spectrum is that of independent particles, without local fields or spin–orbit coupling. The free electrons' damping isn't calculated, but taken as 0.1 eV. The transitions between bands are smeared by 0.1 eV, and their lifetimes, which would smooth peaks and dips, are left out.", "A reflectance is a flat surface's at normal incidence, and the colour is that of its mirror reflection in daylight. They and ε are means over polarisations. The film is free-standing and has that mean ε, and the sunlight is AM1.5G. The sphere is far smaller than the wavelength, and a value for a range is a mean over photon energy. The dip is the lowest clear local minimum from 390 to 750 nm, and its place is only rough.", "These are the figures of the magnetic order that is given, and can change much with that order. The plasma energy and colour can be far off if the moments are false.", "The lowest plasmon is taken as the first energy at which ε₁ rises through zero with an ε₂ under 2, or under 5 if that zero is sharp. The strongest peak of energy loss can lie far higher. Over 8 eV ε₁ often grazes zero, so the plasmon can be many eV wide, and another zero could have counted. Its energy hasn't been tested against measurement."], "caution": "The crystal's structure or ground state is in some doubt; see the notes after the results.", "structure": {"cell": {"a": 4.42, "c": 10.502}, "sites": [["Sc", "1a", 0, 0, 0], ["Sc", "2e", 0, 0.5, 0.5], ["Sc", "2h", 0.5, 0.5, 0.2776], ["C", "1d", 0.5, 0.5, 0.5], ["Bi", "2g", 0, 0, 0.2875], ["Sb", "1c", 0.5, 0.5, 0]], "relaxed_in": "r²SCAN", "starting_structure": "a calculated one from the Alexandria database"}, "values": {"unscreened_plasma_energy_of_free_electrons_eV": 2.26, "least_unscreened_plasma_energy_over_polarisations_eV": 1.75, "polarisation_of_plasmon_and_onset": "across c", "lowest_plasmon_eV": 14.88, "interband_onset_eV": null, "reflectance_percent": {"450 nm": 41, "550 nm": 40, "633 nm": 40, "650 nm": 40}, "permittivity_at_633_nm": {"ε1": 7.4, "ε2": 13}, "dip_in_reflectance": {"wavelength_nm": 580, "reflectance_percent": 39}, "interband_ε2": {"0.5 eV": 32, "0.75 eV": 22, "1 eV": 18, "1.25 eV": 13, "1.5 eV": 12, "2 eV": 12, "3 eV": 12, "5 eV": 10}, "colour_CIELAB": {"L*": 69, "a*": 0, "b*": -2, "C*": 2}, "sunlight_absorbed_by_an_opaque_piece_percent": 57, "daylight_through_a_10_nm_film_percent": 34, "width_of_hyperbolic_range_eV": 0.0, "absorption_of_a_small_sphere_in_water_um2_per_um3": {"400 to 700 nm": 13, "700 to 1350 nm": 6.9}, "mean_interband_ε2_from_800_to_2500_nm": 18}, "ground_state": {"method": "r²SCAN", "program": "dft", "energy_above_hull_meV_per_atom": 26, "magnetic_order": "ferromagnetic", "kind_of_order_is_decided_in_this_method": false}, "notes_on_the_results": {"notes": ["The free electrons' plasma energy is 2.26 eV (2.5 across c and 1.7 along c). The plasmon is given for light polarised across c, where the crystal conducts best. That polarisation's ε₁ first rises through zero at 0.74 eV, but with an ε₂ of 25 that is too damped to count as a plasmon. The lowest zero that is sharp, or has little loss, is the plasmon at 14.88 eV.", "For light polarised across c, the ε₂ of the transitions between bands is already over 1 at 0.3 eV, the lowest energy that is looked at, so no onset is given. A clear window, in which it stays under 1 just above the plasmon, is looked for only where the plasmon lies under 5 eV.", "At 633 nm, depending on the polarisation, it reflects 39% across c and 43% along c, a contrast of 4 points.", "The absorption of a small sphere of it in water has no strong, clear peak between 0.5 and 5 eV, but rises to 48 μm² per μm³ by 5 eV. The sphere's plasmon needs ε₁ near −3.5 and a small ε₂.", "From 3.71 eV to 4.28 eV, ε₁ is negative for one polarisation and positive for another, and that is the widest of several such stretches. But to count as hyperbolic it has to be larger in size than ε₂ in both, and no such range is 0.05 eV wide. Within that stretch it comes nearest at 4.00 eV, where ε is −0.78 + 11i across c and 2.8 + 11i along c.", "The remaining notes are on the crystal's structure and ground state.", "The magnetic order is undecided, since the lowest states are too close to rank with confidence. DFT often gives a metal weak moments that the real one lacks, so this one's may not be real."]}, "run_times": {"this_property": ["r²SCAN single point with independent-particle optics (9 atoms, 432 k-points, 138 bands, k·p interpolation between the k-points, spin-polarised): 5.4 min on 4 vCPUs (AMD EPYC)."]}}